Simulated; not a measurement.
{"formula": "BaB2Se4", "space_group": "Cc", "property": "point defect", "of": {"defect": "Se vacancy", "site": ["Se", "4a", 0.105, 0.2191, 0.5301]}, "method": {"name": "HSE06 supercell at one k-point, with the atoms held where r²SCAN+rVV10 left them after a search in PBEsol, and corrected for its size", "program": "VASP 6.6.1, with our DFT code for the band gap and the permittivities, and pydefect 0.10.1 for the correction", "known_error": "Seven anion vacancies' levels were 0.5 eV from measured ones on average."}, "notes": ["Only the nearest neighbours are listed, so longer bonds may be left out.", "The remaining notes are on the crystal's structure and ground state.", "The gap in r²SCAN+rVV10 is typically 20 to 30% too narrow, by our tests."], "caution": "Some of these results are doubtful; see the notes after them.", "values": {"host_band_gap_eV": 2.92, "stable_charges": [2, 1, 0], "further_charges_may_be_stable": true, "transition_levels": [{"charges": "+2/+1", "above_valence_band_eV": null, "below_conduction_band_eV": null}, {"charges": "+1/0", "above_valence_band_eV": null, "below_conduction_band_eV": null}]}, "structure": {"cell": {"a": 6.927, "b": 16.517, "c": 6.38, "beta": 112.34}, "sites": [["Ba", "4a", 0, 0.1556, 0], ["B", "4a", 0.0821, 0.4798, 0.9101], ["B", "4a", 0.3109, 0.1352, 0.588], ["Se", "4a", 0.105, 0.2191, 0.5301], ["Se", "4a", 0.2712, 0.4854, 0.7311], ["Se", "4a", 0.3088, 0.0475, 0.7906], ["Se", "4a", 0.4904, 0.1399, 0.4133]], "relaxed_in": "r²SCAN+rVV10", "starting_structure": "a guess, made by putting other elements into another crystal's structure, and relaxing or resizing it with learned potentials"}, "ground_state": {"method": "r²SCAN+rVV10", "program": "our DFT code", "energy_above_hull_meV_per_atom": 0, "magnetic_order": "none"}, "notes_on_the_results": {"notes": ["Charges from +2 to 0 were calculated, in a supercell of 56 atoms whose images lie 11.7 Å apart. There, at one mean-value k-point, away from Γ, VASP relaxed seven defect structures with PBEsol, and then, with r²SCAN+rVV10, the best at each charge that the defect held. A relaxation stops, often at its first step in the second functional, once it is predicted to gain under 4 meV more in the first or 8 meV in the second, and that gain is counted. One that runs out of steps may have up to 50 meV left. The size correction (after Kumagai and Oba) uses a static permittivity of 9.0 to 10.7 by axis. Of three sites it is on the one that is lowest at a charge of +2, by 0.36 and 0.41 eV in PBEsol. Its other charges were started only there, and on another site its levels may differ. Of the four sites that Se has, only three were calculated.", "VASP then ran HSE06 on four of the defect's structures and on the perfect cell, with the atoms held. Those are the states that were stable in r²SCAN or might become so, and the hybrid hasn't tested any other charge. The valence-band top is the perfect cell's highest level, moved by r²SCAN's step from its k-point to the true top, and the gap of 2.9 eV is HSE06's by our DFT code.", "A carrier that is widely spread in r²SCAN isn't shown to be localised in the hybrid. In so small a cell its exchange with itself and the size correction then make its level too deep, so that isn't settled.", "As the Fermi level rises through the gap, the defect's charge goes from +2 to +1, then 0. (+2/+1) isn't settled, and came out 0.66 eV above the valence-band top and 2.26 eV below the conduction-band bottom. (+1/0) isn't settled, and came out 2.22 eV above the valence-band top and 0.71 eV below the conduction-band bottom. No negative state was found to be stable in the gap.", "Counting from the valence-band top, the study from r²SCAN+rVV10's energies, in the same gap, has (+2/+1) at 0.88 eV; (+1/0) at 1.91 eV.", "At a charge of +2, its nearest B (at first 1.92 Å away) moves about 0.5 Å outwards. At a charge of +1, with one unpaired electron and 36% of the atoms' spin on one Se, one B atom nearby moves 1.4 Å away from the site, and then has 1 B at 1.75 Å and 2 Se at 1.88 to 1.96 Å. At a charge of 0, its nearest B (at first 1.92 Å away) moves about 0.2 Å inwards.", "No run was made at a negative charge, since the search stops where PBEsol shows no level of the defect's own for more electrons, so such a state isn't ruled out.", "HSE06 often makes so wide a gap too narrow, by a few tenths of an eV or, in the widest, by over 2 eV, so levels may lie further from one edge or both than is given, and one just inside the true gap may be missed."]}, "run_times": {"this_property": ["Our DFT code, r²SCAN single point, 2 runs (14 atoms): 16 s (32 k-points) and 33 s (120 k-points) on 4 vCPUs (AMD EPYC).", "Our DFT code, r²SCAN single point with band energies (14 atoms, 32 k-points, bands at 80 k-points): 21 s on 16 vCPUs (AMD EPYC).", "Our DFT code, r²SCAN single point with band energies, 2 runs (14 atoms, 32 k-points): 22 s (bands at 15 k-points) and 26 s (bands at 25 k-points) on 4 vCPUs (AMD EPYC).", "Our DFT code, HSE06 single point with band energies (14 atoms, 32 k-points, bands at 3 k-points): 2.9 min on 16 vCPUs (AMD EPYC).", "Our DFT code, r²SCAN single point with band energies (14 atoms, 60 k-points, bands at 4 k-points): 22 s on 4 vCPUs (AMD EPYC).", "Our DFT code, r²SCAN DFPT Γ-point phonons, permittivity and Born charges with their ground state (14 atoms, 48 k-points, further k-points of its own for the field's response): 75 s on 16 vCPUs (AMD EPYC).", "pydefect, finite-size charge corrections, 15 runs: 2 to 4 s each on 4 vCPUs, summing to 40 s.", "Its runs, timed or not, include those on the perfect crystal, and the semilocal search for the defect's structures."]}}